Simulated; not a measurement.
{"formula": "Sc2Ir3Ga9", "space_group": "Cmcm", "property": "relaxed structure and formation energy", "method": {"name": "r²SCAN", "program": "dft", "known_error": "On alloys and other crystals with few anions or none in our tests, it missed measured formation enthalpies by 0.05 eV per atom and volumes by 1.5% on average. Its competing phases and elements may have used any of our builds. Put on one zero, their energies agreed within 0.13 meV per atom in nine of ten, but about one magnetic run in fifty ended in another state."}, "notes": ["A learned potential took the relaxation's first steps, and DFT finished it. No distortion of lower symmetry was looked for, except any that an order of spins or orbitals brings, so the crystal may be unstable against one.", "The values with spin–orbit coupling rest on a further run, with no atom moved. All the others leave it out.", "The hull is built from a list of measured and predicted phases of these elements, in the same method. Most of those were relaxed by a learned potential and then loosely by DFT, which in a few left the potential's cell as it was.", "In our tests the cohesive energies of 22 transition metals missed by 0.4 eV per atom on average, and a compound carries its elements' errors in proportion.", "The states at the Fermi level are averaged over about 0.1 eV.", "A label such as Ir1 counts that element's sites, in the structure's order.", "The formation energy is relative to hcp Sc (ferromagnetic in r²SCAN, unlike the real metal; the moments lower that metal by about 40 meV per Sc atom), fcc Ir and α-Ga.", "Our list of phases has no other structure of this formula, so none was compared."], "structure": {"cell": {"a": 12.836, "b": 7.41, "c": 9.334}, "sites": [["Sc", "8g", 0.1646, 0.1663, 0.25], ["Ir", "4a", 0, 0, 0], ["Ir", "8e", 0.3285, 0, 0], ["Ga", "4c", 0, 0.8735, 0.25], ["Ga", "8f", 0, 0.3306, 0.0738], ["Ga", "8g", 0.1052, 0.5572, 0.25], ["Ga", "16h", 0.1683, 0.1657, 0.5821]], "relaxed_in": "r²SCAN", "before_relaxation": {"source": "a guess, made by putting other elements into another crystal's structure, and relaxing or resizing it with learned potentials", "space_group": "Cmcm", "cell": {"a": 12.847, "b": 7.432, "c": 9.304}, "sites": [["Sc", "8g", 0.1638, 0.166, 0.25], ["Ir", "4a", 0, 0, 0], ["Ir", "8e", 0.3276, 0, 0], ["Ga", "4c", 0, 0.8728, 0.25], ["Ga", "8f", 0, 0.332, 0.072], ["Ga", "8g", 0.1051, 0.5565, 0.25], ["Ga", "16h", 0.1679, 0.1669, 0.5837]]}}, "values": {"formation_energy_eV_per_atom": -0.663, "energy_above_hull_meV_per_atom": 0, "cohesive_energy_eV_per_atom": 4.59, "band_gap_eV": 0.0, "states_at_fermi_level_per_eV_per_atom": 0.27, "unenhanced_sommerfeld_coefficient_mJ_per_K2_per_mol_of_atoms": 0.63, "density_g_per_cm3": 9.68, "volume_Å3_per_atom": 15.85, "magnetic_order": "none", "formation_energy_with_spin_orbit_eV_per_atom": -0.656, "band_gap_with_spin_orbit_eV": 0.0, "states_at_fermi_level_with_spin_orbit_per_eV_per_atom": 0.26, "dimensions_of_bonding": 3, "is_polar": false, "nearest_neighbours_Å": {"Ir–Ga": 2.51, "Sc–Ga": 2.92}, "neighbours": {"Sc": "11 Ga at 2.92 to 3.10 Å and 6 Ir (2 at 3.37, 2 at 3.38 and 2 at 3.40 Å)", "Ir1 and Ir2": "8 Ga at 2.51 to 2.63 Å and 4 Sc at 3.37 to 3.40 Å", "Ga1 and Ga3": "2 Ir at 2.51 to 2.52 Å, 6 Ga at 2.68 to 2.71 Å and 2 Sc at 2.99 to 3.06 Å", "Ga2": "3 Ir (1 at 2.54 and 2 at 2.63 Å), 5 Ga (2 at 2.71, 1 at 2.86 and 2 at 2.88 Å) and 2 Sc at 2.94 Å", "Ga4": "3 Ir (1 at 2.51, 1 at 2.59 and 1 at 2.60 Å), 6 Ga at 2.68 to 3.14 Å and 3 Sc (1 at 2.92, 1 at 2.93 and 1 at 3.10 Å)"}, "lowest_mixture_of_other_formulas": [{"formula": "ScIrGa3", "space_group": "Pm-3m", "share_of_atoms": 0.58, "formation_energy_eV_per_atom": -0.7, "structure_is_from": "Alexandria"}, {"formula": "Ir4Ga9", "space_group": "I4_1/acd", "share_of_atoms": 0.232, "formation_energy_eV_per_atom": -0.486, "structure_is_by_analogy": true}, {"formula": "ScIrGa5", "space_group": "P4/mmm", "share_of_atoms": 0.188, "formation_energy_eV_per_atom": -0.553, "structure_is_by_analogy": true}], "energy_above_that_mixture_meV_per_atom": -41}, "notes_on_the_results": {"notes": ["The relaxed crystal is itself among the listed phases, one built by analogy with a form of Gd₂Ir₃Ga₉.", "No lower state came from starting with parallel or opposed spins."]}, "run_times": {"relaxation_and_ground_state": ["The learned potential PET-MAD, first guess at the structure, which DFT may not use (28 atoms): 12 s on 4 vCPUs (AMD EPYC).", "r²SCAN single point (28 atoms, 3×3×3 k-mesh, spin-polarised): 39 s on 4 vCPUs (Intel Xeon).", "r²SCAN single point, 11 runs: from 11 s (28 atoms, 108 k-points, light settings) to 2.1 min (56 atoms, 54 k-points, spin-polarised, light settings) on 16 vCPUs (Intel Xeon), summing to 8.8 min.", "r²SCAN relaxation (28 atoms, 96 k-points, 4 steps): 25 s on 16 vCPUs (Intel Xeon).", "r²SCAN single point with band energies (28 atoms, 135 k-points, bands at 106 k-points): 55 s on 16 vCPUs (Intel Xeon).", "r²SCAN single point with density of states (28 atoms, 48 k-points, 384-point k-mesh for the density of states): 38 s on 16 vCPUs (Intel Xeon).", "r²SCAN+SOC single point with density of states (28 atoms, 48 k-points, 384-point k-mesh for the density of states): 2.3 min on 16 vCPUs (Intel Xeon).", "Together these used 3.5 vCPU-hours."]}}